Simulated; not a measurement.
{"formula": "FrNpF6", "space_group": "P-1", "property": "Bader charges", "method": {"name": "r²SCAN+U (U = 1 eV on Np), with Bader's analysis of the density", "program": "our DFT code", "known_error": "In our tests on over 100 crystals, our DFT code's and VASP's mean charges of an element differed by 0.01 e in the median, and by about 0.3 e at most, in perchlorates, where our DFT code's match a calculation with all the electrons."}, "notes": ["A Bader charge is not an oxidation state: in a salt it's usually smaller, and in an alloy it also counts how the atoms share the space.", "Our own script averages the atoms' charges, and gives any maximum of the density on a bond between two like atoms of a non-metal or metalloid to those atoms.", "The values leave out spin–orbit coupling.", "The remaining notes are on the crystal's structure and ground state.", "Nearly all the compounds of Fr from which the hull is built are copies of like elements' compounds, so a missing competing phase is likelier than usual.", "The ground state's moments on neptunium are the spins alone, without the orbital moments that spin–orbit coupling brings. The real moments on neptunium, and their order, may be quite different, or they may vanish.", "An order of f orbitals can distort a crystal far more here than it really does.", "With spin–orbit coupling a gap in r²SCAN+U is usually too narrow, so it needn't be nearer the real one than the gap without.", "r²SCAN+U can choose the wrong magnetic order, or give one to a crystal that really has none."], "caution": "The crystal's structure or ground state is in some doubt; see the notes after the results.", "structure": {"cell": {"a": 5.369, "b": 5.395, "c": 5.662, "alpha": 95.39, "beta": 95.58, "gamma": 96.79}, "sites": [["Fr", "1a", 0, 0, 0], ["Np", "1h", 0.5, 0.5, 0.5], ["F", "2i", 0.1672, 0.3085, 0.5806], ["F", "2i", 0.3161, 0.5801, 0.1826], ["F", "2i", 0.4246, 0.824, 0.6924]], "relaxed_in": "r²SCAN+U (U = 1 eV on Np)", "starting_structure": "a guess, made by putting other elements into another crystal's structure, with its cell estimated from like compounds, by learned potentials and a fit to DFT's volumes"}, "values": {"mean_charges_e": {"Fr": 0.97, "Np": 3.04, "F": -0.67}, "mean_basin_volumes_Å3": {"Fr": 40.4, "Np": 15.1, "F": 17.6}}, "ground_state": {"method": "r²SCAN+U", "program": "our DFT code", "energy_above_hull_meV_per_atom": 0, "magnetic_order": "ferromagnetic", "kind_of_order_is_decided_in_this_method": false}, "notes_on_the_results": {"notes": ["The remaining notes are on the crystal's structure and ground state.", "The crystal's relaxation began in space group R-3 with 8 atoms in the primitive cell, and didn't keep that symmetry.", "The magnetic order is undecided, since the lowest states are too close to rank with confidence."]}, "run_times": {"this_property": ["Our DFT code, r²SCAN+U single point with Bader charges (8 atoms, 280 k-points, spin-polarised): 24 s on 16 vCPUs (AMD EPYC)."]}}